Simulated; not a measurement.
{"formula": "Mg4Au5Zn", "space_group": "P4/mmm", "property": "relaxed structure and formation energy", "method": {"name": "r²SCAN", "program": "dft", "known_error": "On alloys and other crystals with few anions or none in our tests, it missed measured formation enthalpies by 0.05 eV per atom and volumes by 1.5% on average. Its competing phases and elements may have used any of our builds. Put on one zero, their energies agreed within 0.13 meV per atom in nine of ten, but about one magnetic run in fifty ended in another state."}, "notes": ["A learned potential took the relaxation's first steps, and DFT finished it. No distortion of lower symmetry was looked for, except any that an order of spins or orbitals brings, so the crystal may be unstable against one.", "The values with spin–orbit coupling rest on a further run, with no atom moved. All the others leave it out.", "The hull is built from a list of measured and predicted phases of these elements, in the same method. Most of those were relaxed by a learned potential and then loosely by DFT, which in a few left the potential's cell as it was.", "In our tests the cohesive energies of 22 transition metals missed by 0.4 eV per atom on average, and a compound carries its elements' errors in proportion.", "The states at the Fermi level are averaged over about 0.1 eV.", "A label such as Mg1 counts that element's sites, in the structure's order.", "The formation energy is relative to hcp Mg, fcc Au and hcp Zn.", "Our list of phases has no other structure of this formula, so none was compared."], "structure": {"cell": {"a": 3.261, "c": 16.076}, "sites": [["Mg", "2g", 0, 0, 0.1021], ["Mg", "2g", 0, 0, 0.3062], ["Au", "1c", 0.5, 0.5, 0], ["Au", "2h", 0.5, 0.5, 0.2041], ["Au", "2h", 0.5, 0.5, 0.4071], ["Zn", "1b", 0, 0, 0.5]], "relaxed_in": "r²SCAN", "before_relaxation": {"source": "a calculated one from the Alexandria database", "space_group": "P4/mmm", "cell": {"a": 3.313, "c": 16.098}, "sites": [["Mg", "2g", 0, 0, 0.1018], ["Mg", "2g", 0, 0, 0.3051], ["Au", "1c", 0.5, 0.5, 0], ["Au", "2h", 0.5, 0.5, 0.2037], ["Au", "2h", 0.5, 0.5, 0.4058], ["Zn", "1b", 0, 0, 0.5]]}}, "values": {"formation_energy_eV_per_atom": -0.536, "energy_above_hull_meV_per_atom": 2, "cohesive_energy_eV_per_atom": 3.08, "band_gap_eV": 0.0, "states_at_fermi_level_per_eV_per_atom": 0.26, "unenhanced_sommerfeld_coefficient_mJ_per_K2_per_mol_of_atoms": 0.61, "density_g_per_cm3": 11.14, "volume_Å3_per_atom": 17.1, "magnetic_order": "none", "formation_energy_with_spin_orbit_eV_per_atom": -0.542, "band_gap_with_spin_orbit_eV": 0.0, "states_at_fermi_level_with_spin_orbit_per_eV_per_atom": 0.28, "dimensions_of_bonding": 3, "is_polar": false, "nearest_neighbours_Å": {"Au–Zn": 2.75, "Mg–Au": 2.82}, "neighbours": {"Mg1": "8 Au at 2.83 Å and 6 Mg (4 at 3.26 and 2 at 3.28 Å)", "Mg2": "8 Au (4 at 2.82 and 4 at 2.83 Å), 1 Zn at 3.12 Å and 5 Mg (4 at 3.26 and 1 at 3.28 Å)", "Au1": "8 Mg at 2.83 Å and 6 Au (4 at 3.26 and 2 at 3.28 Å)", "Au2": "8 Mg at 2.83 Å and 6 Au (5 at 3.26 and 1 at 3.28 Å)", "Au3": "4 Zn at 2.75 Å, 4 Mg at 2.82 Å and 6 Au (1 at 2.99 and 5 at 3.26 Å)", "Zn": "8 Au at 2.75 Å and 2 Mg at 3.12 Å"}, "shortest_distances_of_other_pairs_Å": {"Zn–Zn": 3.26}, "lowest_mixture_of_other_formulas": [{"formula": "MgAu", "space_group": "Pm-3m", "share_of_atoms": 0.6, "formation_energy_eV_per_atom": -0.61, "structure_is_from": "the Materials Project"}, {"formula": "MgAu2Zn", "space_group": "P6_3/mmc", "share_of_atoms": 0.4, "formation_energy_eV_per_atom": -0.431, "structure_is_from": "OQMD"}], "energy_above_that_mixture_meV_per_atom": 2}, "notes_on_the_results": {"notes": ["The relaxed crystal is itself among the listed phases, one from Alexandria.", "No lower state came from starting with parallel spins."]}, "run_times": {"relaxation_and_ground_state": ["The learned potential PET-MAD, first guess at the structure, which DFT may not use (10 atoms): 18 s on 4 vCPUs (AMD EPYC).", "r²SCAN single point, 5 runs (10 atoms): from 7 s (50 k-points, spin-polarised) to 16 s (256 k-points, spin-polarised, light settings) on 4 vCPUs (AMD EPYC), summing to 60 s.", "r²SCAN relaxation, 2 runs (10 atoms): 8 s (256 k-points, 5 steps) and 10 s (484 k-points, 4 steps) on 16 vCPUs (AMD EPYC).", "r²SCAN single point with band energies (10 atoms, 288 k-points, bands at 141 k-points): 9 s on 16 vCPUs (AMD EPYC).", "r²SCAN single point with density of states (10 atoms, 100 k-points, 800-point k-mesh for the density of states): 16 s on 4 vCPUs (AMD EPYC).", "r²SCAN+SOC single point with density of states (10 atoms, 100 k-points, 800-point k-mesh for the density of states): 17 s on 16 vCPUs (AMD EPYC).", "Together these used 18 vCPU-minutes."]}}